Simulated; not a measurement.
{"property": "capture of carriers at a defect's level", "host": "zinc-blende AlAs", "formula": "AlAs", "space_group": "F-43m", "defect": "As on a site of Al", "symbol": "As_Al", "level": "(+1/0)", "series": ["Capture at the levels of As_Al in zinc-blende AlAs", "Capture at the (+1/0) level of As_Al in zinc-blende AlAs, alone and with a neighbouring defect", "Capture at the (+1/0) level of defects on a site of Al in zinc-blende AlAs", "Capture at the (+1/0) level of As on a cation's site, in several hosts"], "method": "Every value is calculated by DFT, and not measured, in our plane-wave PAW DFT code. Each is under its method's name: the screened hybrid HSE06; DD-r²SCAN, which is r²SCAN with a share of 1/ε∞ = 0.121 of unscreened exact exchange; the middle-range hybrid HISS; or plain r²SCAN, whose gap is too narrow. The cell has 216 sites, on r²SCAN's lattice, with a shifted 2×2×2 k-mesh and smooth cutoffs centred on 300 eV (HSE06 and HISS) and 360 eV (DD-r²SCAN and r²SCAN). The defect's runs and the band edges take large frozen cores for As. Each charge's start came from a search of many sites, shapes and spins in r²SCAN and HSE06. HSE06 relaxed those starts. To find two states that a downhill path joins, one charge's structure is then given the other charge and relaxed. Each method relaxed both states at those spins, and followed each along the line through the minima, with closed shells kept unpolarised. Lower electronic states were searched for at both minima's structures, and not at the other points. The points take a looser SCF tolerance than the default, which moved a test's energy by under 0.2 meV. Where the carrier leaves its orbital on the defect, the difference of the two curves is extended as a straight line. Levels have Kumagai and Oba's correction (Phys. Rev. B 89, 195205), and count from that method's own band edges. The ions beyond the cell are added, as a second vibration that a point charge displaces, to the relaxation energies, Huang–Rhys factors, light, barriers and cross-sections. Cross-sections follow Alkauskas, Yan and Van de Walle (Phys. Rev. B 90, 075202), on each method's anharmonic curves. All take HSE06's electron–phonon coupling with the bands within 26 meV of the edge, uncorrected for the cell's charge, and a point charge's Sommerfeld factor at HSE06's harmonic mean mass. That analysis is by our own code. There is no spin–orbit coupling, dispersion term, vibrational entropy or narrowing of the gap by vibrations.", "lab_check": {"result": "This kind missed most of the marks that were set before it was compared with measurements. Only its levels passed. The figures are HSE06's, mostly for Si, Ge and GaN, and no gate oxide or silicon nitride was checked.", "levels": "Passed in HSE06 and DD-r²SCAN, and missed in the other two. 55 of 57 were found, and missed by 0.13 eV on average (10% of the gap), and by up to 0.67. DD-r²SCAN's missed by 0.13, HISS's by 0.18 and r²SCAN's by 0.28. Differences within a host missed by 0.14 eV, which is 90% of their mean size, though those over 0.2 eV had the right sign in 93% of pairs. The only three in oxides (Ga₂O₃ and ZnO) were all about 0.4 eV too shallow (34 to 71% of their depth). HSE06's gaps of GaN and AlN are 8% too narrow, and the other hybrids' 5 to 16% too wide. Oxides' gaps may be further off.", "relaxation_energies": "Missed. 20 were too large by 0.17 eV on average (53% of the measured mean), as an offset and not a factor, and the other hybrids' were larger still. In GaN about 0.07 eV of that comes from how the measured ones are defined. Changes within a host were good to 28%, and those over 0.1 eV had the right sign in 96% of pairs. Ten phonon energies were 37% too low, largely as they leave out the ions beyond the cell.", "light": "Missed. All 16 energies were too low, by 0.45 eV on average (17%; DD-r²SCAN's missed by 12% and HISS's by 11%) and by up to 1.3 in ZnO, though changes over 0.2 eV within a host all had the right sign. Ten widths in GaN were within 11% on average, but their order was unreliable.", "cross_sections": "Missed badly. 30 of 44 got a value. The 16 that release under three times their relaxation energy were off by a median factor of 10, and by up to 10⁵. The other 14 were off by a median factor of about 6,000, and by up to 10¹⁰ or more, nearly all too low, as were all 7 at attractive centres.", "barriers": "Missed. The cross-sections' own had a value for only 11, which missed by 0.02 eV on average, or as much as their size. Of the 16 classical barriers on the curves, 8 were under 0.1 eV, and the rest were 0.12 to 2.3 eV. So a high barrier or a small cross-section here doesn't show that the real capture is slow."}, "known_error": "A random sample, of 69 levels of 25 defects, was repeated in HSE06 in a cell about twice as large, at one k-point. In gaps over 2 eV the levels moved by 0.3% of the gap on average, the relaxation energies by 1.5% of their mean and the barriers by 5% of theirs. In narrower gaps those were 1.3%, 7% and 27%, the last mostly in a few cases. Cross-sections typically moved under twofold, but at worst by over 10⁵ (in Ge). By the later, fuller set of those repeats, about one in nine distances between the minima, and one in seven Huang–Rhys factors, moved by 10% or more. Searching 26 crossings in all coordinates changed their barriers by about 20% of their mean, and lowered 5 by over 0.1 eV. In a small cell, VASP's HSE06 repeated 172 sums of the two relaxation energies to 0.3% of their mean in the wider gaps, and to 0.5% in the narrower. In one more it ended in another electronic state, and was 55% higher. A barrier that rests on an extended curve is rough. Searching 47 defects again, with three times the random moves, found a state that was over 0.1 eV lower at 5 of their 154 stable charges (3%), all in oxides.", "definitions": "Q is the mass-weighted distance along the straight line from the higher charge's minimum (x = 0) to the lower's (x = 1). A charge's relaxation energy is its energy at the other's structure above its own minimum. Its phonon energy is from the cell's curvature along Q about that minimum, and its Huang–Rhys factor counts the phonons in its relaxation. A barrier on the curves is the least classical energy at which the two states meet, with the carrier at its band's edge. Tunnelling or a crossing off the line can make a real activation energy far lower, and a repulsive centre's field adds to it. Marcus's is (released − λ)²/4λ, for the mean relaxation energy λ, where the two are within twofold. A capture is inverted if it releases more than the final charge's relaxation energy. Light's energies are vertical ones, between the level and that band's edge. They're given where they lie in the gap and both charges keep the carrier on the defect, and don't show that it glows. A width is at half height, for a Gaussian. It takes one vibration along the line for all those in the cell, and so is narrower than they would give wherever soft and stiff ones both take part. A cross-section is for direct capture by many phonons alone, into one final structure, and is the coefficient over √(3kT/m), with the density-of-states mass. It leaves out capture through excited or hydrogen-like states, other vibrations, Auger capture and light, so a real one can be far larger. The carrier is taken to be in its band, though many oxides trap holes by themselves. A host's atom between the sites, with an empty site beside it, has sometimes just swung aside by about 1 Å, with its bonds whole. A small v is a vacancy.", "band_gap_eV": {"HSE06": 2.08, "DD-r²SCAN": 2.35, "HISS": 2.38, "r²SCAN": 1.81}, "level_above_valence_band_eV": {"HSE06": 1.12, "DD-r²SCAN": 1.21, "HISS": 1.38, "r²SCAN": 0.87}, "distance_between_the_minima_u½Å": {"HSE06": 1.3, "DD-r²SCAN": 1.32, "HISS": 1.34, "r²SCAN": 1.27}, "longest_move_of_an_atom_Å": {"HSE06": 0.06, "DD-r²SCAN": 0.06, "HISS": 0.06, "r²SCAN": 0.05}, "part_of_each_relaxation_energy_from_ions_beyond_the_cell_eV": 0.03, "states": [{"charge": 1, "net_spin_μB": 1, "structure_in_HSE06": "One As lies on a 4-fold site of Al, with 4 As at 2.54 Å.", "relaxation_energy_eV": {"HSE06": 0.15, "DD-r²SCAN": 0.16, "HISS": 0.17, "r²SCAN": 0.15}, "phonon_energy_meV": {"HSE06": 25, "DD-r²SCAN": 25, "HISS": 25, "r²SCAN": 25}, "Huang_Rhys_factor": {"HSE06": 5.6, "DD-r²SCAN": 5.7, "HISS": 6.0, "r²SCAN": 5.3}}, {"charge": 0, "net_spin_μB": 0, "structure_in_HSE06": "One As lies on a 4-fold site of Al, with 4 As at 2.60 Å.", "relaxation_energy_eV": {"HSE06": 0.16, "DD-r²SCAN": 0.17, "HISS": 0.17, "r²SCAN": 0.15}, "phonon_energy_meV": {"HSE06": 25, "DD-r²SCAN": 26, "HISS": 26, "r²SCAN": 25}, "Huang_Rhys_factor": {"HSE06": 5.7, "DD-r²SCAN": 5.9, "HISS": 6.1, "r²SCAN": 5.5}}], "electron_capture": {"reaction": "As_Al(+1) + e⁻ → As_Al(0)", "centre": "attractive", "energy_released_eV": {"HSE06": 0.96, "DD-r²SCAN": 1.14, "HISS": 1.0, "r²SCAN": 0.94}, "barrier_rests_on_an_extended_curve_in": "HSE06, HISS and r²SCAN", "Marcus's_barrier_eV": {"HSE06": 1.04, "DD-r²SCAN": 1.48, "HISS": 1.02, "r²SCAN": 1.06}, "emitted_light_eV": {"HSE06": 0.8, "DD-r²SCAN": 0.97, "HISS": 0.83, "r²SCAN": 0.79}, "its_width_at_0_K_eV": {"HSE06": 0.16, "DD-r²SCAN": 0.17, "HISS": 0.17, "r²SCAN": 0.16}, "absorbed_light_that_frees_the_carrier_eV": {"HSE06": 1.11, "DD-r²SCAN": 1.29, "HISS": 1.17, "r²SCAN": 1.09}, "doubts_on_the_cross_section": "In HSE06 the capture releases over three times its relaxation energy, where one vibration gives far too little, and other routes usually take over. The coupling along the line is very weak, as it is where symmetry forbids it, so other vibrations, or a band just past the edge, may carry the capture. An attractive centre often captures much faster through its hydrogen-like states.", "direct_multiphonon_cross_section_at_300_K_cm²": {"HSE06": "under 1e-24", "DD-r²SCAN": "under 1e-24", "HISS": "under 1e-24", "r²SCAN": "under 1e-24"}, "in_HSE06": {"coupling_eV_per_u½Å": 0.0006, "coupling_taken_at": "As_Al(0)", "Sommerfeld_factor_at_300_K": 8.8}}, "hole_capture": {"reaction": "As_Al(0) + h⁺ → As_Al(+1)", "centre": "neutral", "energy_released_eV": {"HSE06": 1.12, "DD-r²SCAN": 1.21, "HISS": 1.38, "r²SCAN": 0.87}, "barrier_on_the_curves_eV": {"HISS": "over 2.5"}, "Marcus's_barrier_eV": {"HSE06": 1.51, "DD-r²SCAN": 1.71, "HISS": 2.15, "r²SCAN": 0.86}, "emitted_light_eV": {"HSE06": 0.97, "DD-r²SCAN": 1.05, "HISS": 1.21, "r²SCAN": 0.72}, "its_width_at_0_K_eV": {"HSE06": 0.16, "DD-r²SCAN": 0.16, "HISS": 0.16, "r²SCAN": 0.15}, "absorbed_light_that_frees_the_carrier_eV": {"HSE06": 1.28, "DD-r²SCAN": 1.38, "HISS": 1.55, "r²SCAN": 1.02}, "doubts_on_the_cross_section": "In HSE06 the capture releases over three times its relaxation energy, where one vibration gives far too little, and other routes usually take over. The coupling along the line is very weak, as it is where symmetry forbids it, so other vibrations, or a band just past the edge, may carry the capture.", "direct_multiphonon_cross_section_at_300_K_cm²": {"HSE06": "under 1e-24", "DD-r²SCAN": "under 1e-24", "HISS": "under 1e-24", "r²SCAN": "under 1e-24"}, "in_HSE06": {"coupling_eV_per_u½Å": 0.0001, "coupling_taken_at": "As_Al(+1)", "Sommerfeld_factor_at_300_K": 1.0}}, "agreement_between_methods": {"the_level_lies": {"in the gap's upper half": "HSE06, DD-r²SCAN and HISS", "in the gap's lower half": "r²SCAN"}, "the_lower_barrier_on_the_curves_is": {"the electron's": "HSE06, DD-r²SCAN, HISS and r²SCAN"}, "the_electron's_capture_is": {"inverted": "HSE06, DD-r²SCAN, HISS and r²SCAN"}, "the_hole's_capture_is": {"inverted": "HSE06, DD-r²SCAN, HISS and r²SCAN"}, "range_of_λ_among_the_hybrids_as_percent_of_its_mean": 9}, "atoms_in_HSE06": {"orbital_that_takes_the_carrier": "By Löwdin's projections at x = 0.5 and one k-point, which can make like atoms differ, it has 16% on As1 (mostly s), 14% on As5 (mostly p), 14% on As2 (mostly p), 14% on As4 (mostly p) and 14% on As3 (mostly p), and 4% on the half of the atoms that is furthest from the defect.", "bonds_and_near_distances_that_change_most_Å_from_+1_to_0": ["As3–As1 2.543 → 2.600", "As2–As1 2.543 → 2.599", "As5–As1 2.544 → 2.599", "As4–As1 2.543 → 2.597", "Al1–As3 2.481 → 2.445", "Al2–As3 2.481 → 2.445"], "columns": "atom | place at x = 0, in Å from the defect's middle | move to x = 1, in Å | moments at x = 0 and 1, in μB | Bader charges likewise", "nearest_atoms": ["As1 | 0.00 0.00 0.00 | 0.00 0.00 0.00 | 0.07 0.00 | 0.17 0.28", "As2 | -1.47 1.47 -1.47 | -0.03 0.03 -0.03 | 0.14 0.00 | -1.46 -1.63", "As3 | 1.47 -1.47 -1.47 | 0.03 -0.03 -0.03 | 0.14 0.00 | -1.46 -1.63", "As4 | -1.47 -1.47 1.47 | -0.03 -0.03 0.03 | 0.14 0.00 | -1.46 -1.63", "As5 | 1.47 1.47 1.47 | 0.03 0.03 0.03 | 0.14 0.00 | -1.46 -1.63", "Al1 | 2.87 -2.87 0.03 | 0.00 0.00 -0.03 | 0.01 0.00 | 2.07 2.08", "Al2 | -0.03 -2.87 -2.87 | 0.03 0.00 0.00 | 0.01 0.00 | 2.07 2.08"]}, "curves_in_HSE06": {"columns": "x | Q in u½Å | the cell's energy in eV above its own minimum, of As_Al(+1) | of As_Al(0). Brackets mark a point that the curve leaves out, as one charge's electrons are changing their state there or before it, and a dash one that wasn't obtained.", "points": ["-4.51 | -5.88 | 2.598 | (3.672)", "-3.32 | -4.34 | 1.404 | (2.382)", "-2.19 | -2.85 | 0.603 | 1.312", "-1.06 | -1.38 | 0.141 | 0.552", "0.00 | 0.00 | 0.000 | 0.130", "0.25 | 0.33 | 0.008 | 0.073", "0.50 | 0.65 | 0.031 | 0.033", "0.75 | 0.98 | 0.070 | 0.008", "1.00 | 1.30 | 0.124 | 0.000", "2.03 | 2.65 | 0.511 | 0.140", "3.14 | 4.09 | 1.214 | 0.601", "4.26 | 5.56 | 2.237 | 1.401", "5.43 | 7.09 | 3.642 | 2.602"]}, "host_crystal": {"primitive_cell_Å": ["2.8394 -2.8394 0.0000", "-2.8394 0.0000 -2.8393", "2.8394 2.8394 0.0000"], "supercell_matrix": [[-3, -6, -3], [-3, 0, 3], [-3, 0, -3]], "nearest_image_Å": 17, "means_over_directions_in_r²SCAN": {"optical_permittivity": 8.26, "static_permittivity": 10.3, "mean_longitudinal_optical_phonon_meV": 49}, "masses_of_one_band_and_valley_in_HSE06": {"electron": {"density_of_states": 0.35, "harmonic_mean": 0.31}, "hole": {"density_of_states": 0.94, "harmonic_mean": 0.25}}}, "run_times": ["HSE06 relaxation and search for lower electronic states in our DFT code, 3 runs (216 atoms): 26 to 31 s each on one H100.", "HSE06 in our DFT code: both charges' relaxations, the points of both curves, and the searches for lower electronic states (216 atoms): 272 s on one H100.", "HSE06 relaxation of the perfect supercell, and band edges in the primitive cell, in our DFT code (216 atoms): 13 s on one H100.", "HSE06 electron–phonon couplings with the band edges in our DFT code (216 atoms): 198 s on one H100.", "DD-r²SCAN in our DFT code: both charges' relaxations, the points of both curves, and the searches for lower electronic states (216 atoms): 526 s on one H100.", "DD-r²SCAN relaxation of the perfect supercell, and band edges in the primitive cell, in our DFT code (216 atoms): 24 s on one H100.", "HISS in our DFT code: both charges' relaxations, the points of both curves, and the searches for lower electronic states (216 atoms): 298 s on one H100.", "HISS relaxation of the perfect supercell, and band edges in the primitive cell, in our DFT code (216 atoms): 28 s on one H100.", "r²SCAN in our DFT code: both charges' relaxations, the points of both curves, and the searches for lower electronic states (216 atoms): 3,332 s on 32 vCPUs (AMD EPYC 9755).", "r²SCAN relaxation of the perfect supercell, and band edges in the primitive cell, in our DFT code (216 atoms): 75 s on 32 vCPUs (Intel Xeon)."]}